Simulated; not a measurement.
{"formula": "LiBiSn2Se4", "space_group": "P2/m", "property": "orbital make-up of the electronic states", "method": {"name": "r²SCAN+rVV10, with Löwdin's projections of the states", "program": "our DFT code", "known_error": "In our tests on 61 crystals, our DFT code and VASP agreed within 0.05 eV on a centre and 1 point on a share nine times in ten, but another choice of orbitals often changes a share by 10 to 60% of itself, and typically moves a centre by 0.1 eV, or by 0.3 for an early metal's d and 0.7 for a metal's p."}, "notes": ["Our DFT code projects the states on free atoms' orbitals, made orthogonal by Löwdin's method, and our own script averages over energy, so counts and shares are approximate.", "A shell's centre is the mean energy of the middle 80% of its filled states, over all its element's atoms, and its marks are the means around their 10% and 90% points. Its count includes its share of the bonds, so a formally empty shell has one too.", "Energies are from the Fermi level, and states are counted down to −17 eV. A shell may have gaps between its marks, so its centre is a mean and needn't be a level. Weight in a distant band can pull a mark far out, and the centre too.", "Densities of states are of both spins, and are converged to about 5%, except beside narrow peaks and in dips. Those at the Fermi level are averaged over about 0.1 eV, so beside a steep edge they take in its tail.", "The rest of the states lies in shells that aren't named, such as most elements' outer s, or in no orbital, as between the atoms. Most metals' empty p shells aren't projected on, so their neighbours' counts and shares take in part of that weight.", "These states are calculated without spin–orbit coupling, which would split Bi 6p, Se 4p and Sn 5p."], "caution": "The crystal's structure or ground state is in some doubt; see the notes after the results.", "structure": {"cell": {"a": 7.157, "b": 4.184, "c": 7.166, "beta": 108.84}, "sites": [["Li", "1a", 0, 0, 0], ["Bi", "1e", 0.5, 0.5, 0], ["Sn", "1f", 0, 0.5, 0.5], ["Sn", "1g", 0.5, 0, 0.5], ["Se", "2m", 0.2403, 0, 0.759], ["Se", "2n", 0.2398, 0.5, 0.241]], "relaxed_in": "r²SCAN+rVV10", "starting_structure": "a calculated one from the Alexandria database"}, "values": {"filled_shells": {"Bi 6s": {"electrons_per_atom": 1.9, "centre_eV": -11.12, "lower_mark_eV": -14.4, "upper_mark_eV": -4.9}, "Bi 6p": {"electrons_per_atom": 2.4, "centre_eV": null, "lower_mark_eV": null, "upper_mark_eV": -1.5}, "Sn 5s": {"electrons_per_atom": 1.9, "centre_eV": -5.98, "lower_mark_eV": -9.0, "upper_mark_eV": -0.7}, "Sn 5p": {"electrons_per_atom": 1.7, "centre_eV": null, "lower_mark_eV": null, "upper_mark_eV": -2.1}, "Se 4p": {"electrons_per_atom": 4.6, "centre_eV": -3.09, "lower_mark_eV": -6.0, "upper_mark_eV": -1.2}}, "states_at_the_fermi_level_per_eV_per_atom": 0.031, "mean_states_per_eV_per_atom_in_ranges_from_the_fermi_level": {"−1.5 to 0 eV": 0.31, "−0.3 to 0 eV": 0.093, "0 to 0.3 eV": 0.022, "0 to 1.5 eV": 0.23}, "shares_at_the_fermi_level_percent": {"Se 4p": 58, "Sn 5s": 23, "Bi 6p": 7, "Sn 5p": 5, "the rest": 6}, "states_at_the_fermi_level_per_eV_per_atom_of_its_element": {"Bi 6s": 0.0, "Bi 6p": 0.017, "Sn 5s": 0.028, "Sn 5p": 0.006, "Se 4p": 0.036}}, "ground_state": {"method": "r²SCAN+rVV10", "program": "our DFT code", "energy_above_hull_meV_per_atom": 45, "magnetic_order": "none"}, "notes_on_the_results": {"notes": ["Part of Bi 6p lies far down, among the s bands, which pull its lower mark down to −11.4 eV, and can pull its centre too, which comes out at −4.51 eV, so neither is given as a value.", "Part of Sn 5p lies far down, among the s bands, which pull its lower mark down to −13.3 eV, and can pull its centre too, which comes out at −4.73 eV, so neither is given as a value.", "Within 1.5 eV of the Fermi level the density of states, per eV and atom and averaged over about 0.1 eV, is highest (0.45) at −0.50 eV. Within 1.5 eV of the Fermi level it is lowest (0.016) at +0.10 eV.", "The remaining notes are on the crystal's structure and ground state.", "The ground state's bands, in r²SCAN+rVV10, touch or overlap only slightly, and that functional can close a real gap."]}, "run_times": {"this_property": ["Our DFT code, r²SCAN+rVV10 single point with density of states (8 atoms, 175 k-points, 1,600-point k-mesh for the density of states): 35 s on 16 vCPUs (Intel Xeon)."]}}